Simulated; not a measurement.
{"formula": "Zr5Sn3B", "space_group": "P6_3/mcm", "property": "optical response and colour of a metal", "method": {"name": "r²SCAN", "program": "dft", "known_error": "In our tests on 21 metals, its reflectance near 633 nm missed the measured one by 4 percentage points in the median, but by 19 to 28 in copper, TiN and AuAl₂, and in an earlier test by 38 in VN."}, "notes": ["The spectrum is that of independent particles, without local fields or spin–orbit coupling. The free electrons' damping isn't calculated, but taken as 0.1 eV. The transitions between bands are smeared by 0.1 eV, and their lifetimes, which would smooth peaks and dips, are left out.", "A reflectance is a flat surface's at normal incidence, and the colour is that of its mirror reflection in daylight. They and ε are means over polarisations. The film is free-standing and has that mean ε, and the sunlight is AM1.5G. The sphere is far smaller than the wavelength, and a value for a range is a mean over photon energy.", "The lowest plasmon is taken as the first energy at which ε₁ rises through zero with an ε₂ under 2, or under 5 if that zero is sharp. The strongest peak of energy loss can lie far higher. Over 8 eV ε₁ often grazes zero, so the plasmon can be many eV wide, and another zero could have counted. Its energy hasn't been tested against measurement."], "values": {"unscreened_plasma_energy_of_free_electrons_eV": 2.71, "least_unscreened_plasma_energy_over_polarisations_eV": 1.9, "polarisation_of_plasmon_and_onset": "along c", "lowest_plasmon_eV": 17.04, "interband_onset_eV": null, "reflectance_percent": {"450 nm": 48, "550 nm": 53, "633 nm": 49, "650 nm": 48}, "permittivity_at_633_nm": {"ε1": 11, "ε2": 20}, "interband_ε2": {"0.5 eV": 55, "0.75 eV": 21, "1 eV": 20, "1.25 eV": 20, "1.5 eV": 16, "2 eV": 21, "3 eV": 14, "5 eV": 11}, "colour_CIELAB": {"L*": 77, "a*": -3, "b*": 3, "C*": 4}, "sunlight_absorbed_by_an_opaque_piece_percent": 49, "daylight_through_a_10_nm_film_percent": 21, "width_of_hyperbolic_range_eV": 0.0, "absorption_of_a_small_sphere_in_water_um2_per_um3": {"400 to 700 nm": 12, "700 to 1350 nm": 5.3}, "mean_interband_ε2_from_800_to_2500_nm": 23}, "structure": {"cell": {"a": 8.552, "c": 5.829}, "sites": [["Zr", "4d", "1/3", "2/3", 0], ["Zr", "6g", 0.2295, 0, 0.25], ["Sn", "6g", 0.6013, 0, 0.25], ["B", "2b", 0, 0, 0]], "relaxed_in": "r²SCAN", "starting_structure": "a calculated one from the Materials Project"}, "ground_state": {"method": "r²SCAN", "program": "dft", "energy_above_hull_meV_per_atom": 0, "magnetic_order": "none"}, "notes_on_the_results": {"notes": ["The free electrons' plasma energy is 2.71 eV (1.9 across c and 3.9 along c). The plasmon is given for light polarised along c, where the crystal conducts best. That polarisation's ε₁ first rises through zero at 1.05 eV, but with an ε₂ of 19 that is too damped to count as a plasmon. The lowest zero that is sharp, or has little loss, is the plasmon at 17.04 eV.", "Up to 8 eV, the mean ε₂ of the transitions between bands has a local peak of 23 at 2.2 eV. For light polarised along c, the ε₂ of the transitions between bands is already over 1 at 0.3 eV, the lowest energy that is looked at, so no onset is given. A clear window, in which it stays under 1 just above the plasmon, is looked for only where the plasmon lies under 5 eV.", "At 633 nm, depending on the polarisation, it reflects 48% across c and 51% along c, a contrast of 3 points.", "The absorption of a small sphere of it in water has no strong, clear peak between 0.5 and 5 eV, but rises to 44 μm² per μm³ by 5 eV. The sphere's plasmon needs ε₁ near −3.5 and a small ε₂.", "From 2.22 eV to 3.38 eV, ε₁ is negative for one polarisation and positive for another, and that is the widest of several such stretches. But to count as hyperbolic it has to be larger in size than ε₂ in both, and no such range is 0.05 eV wide. Within that stretch it comes nearest at 2.80 eV, where ε is 4.1 + 15i across c and −2.7 + 16i along c."]}, "run_times": {"this_property": ["r²SCAN single point with independent-particle optics (18 atoms, 200 k-points, 156 empty bands): 63 min on 4 vCPUs (AMD EPYC)."]}}